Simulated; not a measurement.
{"formula": "C6H4Cl2N2Ni", "space_group": "Pnma", "property": "infrared spectrum", "method": {"name": "r²SCAN+rVV10, from the harmonic vibrations at Γ and the Born charges, with those charges from Berry phases, and with the electronic permittivity in HSE06", "program": "dft", "known_error": "In our tests of r²SCAN on 200 measured infrared and Raman lines of 41 crystals, half of the frequencies were within 1.6% and nine in ten within 7%, soft ones worst, but no intensity was compared with a measurement; none of those tests was on a magnet."}, "notes": ["In our tests HSE06's electronic permittivity was 5% below the measured one in MnO, and 7 to 25% below PBEsol+U's in four oxides.", "By symmetry, the optical modes are 30Ag + 15B1g + 30B2g + 15B3g, seen in Raman spectra alone; 29B1u + 14B2u + 29B3u, seen in infrared spectra alone; and 15Au, seen in neither.", "Only a few kinds of bond are examined in naming a mode's motion, so it may also stretch others.", "The lines are at their harmonic, transverse frequencies, and a negative one is imaginary. Stability away from Γ wasn't calculated. Intensities are areas, averaged over directions and for a mole of the formula as it's written. A relative one has the largest as 100, and is null where symmetry forbids the line. Brackets give the direction of the field that is absorbed. Only the main shares of the kinetic energy are given.", "Harmonic stretches of bonds to H lie several per cent above the real ones.", "The remaining notes are on the crystal's structure and ground state.", "Another structure of this formula may hold other molecules, as an isomer does, and then isn't a form of the same compound.", "Without a U, the gap in r²SCAN+rVV10 of a compound with moments on an open d shell can be several times too narrow.", "r²SCAN+rVV10 can choose the wrong magnetic order, or give one to a crystal that really has none."], "caution": "Some of these results are doubtful; see the notes after them.", "values": {"infrared_active_lines": 72, "strongest_line_cm-1": 235, "its_intensity_km_per_mol": 151, "total_intensity_km_per_mol": 1024, "highest_polar_longitudinal_frequency_cm-1": 3219, "lines": [{"frequency_cm-1": -20, "symmetry": "B2u (∥ b)", "relative_intensity": 1, "raman_active": false, "kinetic_energy": "N 55%, C 29%", "motion": "turns C₆H₄N₂ groups"}, {"frequency_cm-1": -20, "symmetry": "Au", "relative_intensity": null, "raman_active": false, "kinetic_energy": "N 41%, C 35%"}, {"frequency_cm-1": 11, "symmetry": "Au", "relative_intensity": null, "raman_active": false, "kinetic_energy": "Cl 28%, Ni 26%, N 23%"}, {"frequency_cm-1": 22, "symmetry": "B1u (∥ c)", "relative_intensity": 0, "raman_active": false, "kinetic_energy": "C 50%, N 41%", "motion": "shifts C₆H₄N₂ groups"}, {"frequency_cm-1": 27, "symmetry": "B3u (∥ a)", "relative_intensity": 0, "raman_active": false, "kinetic_energy": "C 40%, Cl 23%, Ni 20%", "motion": "shifts C₆H₄N₂ groups"}, {"frequency_cm-1": 30, "symmetry": "B1g", "relative_intensity": null, "raman_active": true, "kinetic_energy": "N 49%, C 48%", "motion": "shifts C₆H₄N₂ groups"}, {"frequency_cm-1": 30, "symmetry": "B3g", "relative_intensity": null, "raman_active": true, "kinetic_energy": "N 57%, C 41%"}, {"frequency_cm-1": 31, "symmetry": "Ag", "relative_intensity": null, "raman_active": true, "kinetic_energy": "C 57%, N 22%", "motion": "shifts C₆H₄N₂ groups"}, {"frequency_cm-1": 37, "symmetry": "B3u (∥ a)", "relative_intensity": 0, "raman_active": false, "kinetic_energy": "N 36%, C 28%, Cl 19%"}, {"frequency_cm-1": 46, "symmetry": "B3g", "relative_intensity": null, "raman_active": true, "kinetic_energy": "C 67%", "motion": "turns C₆H₄N₂ groups"}, {"frequency_cm-1": 49, "symmetry": "B2g", "relative_intensity": null, "raman_active": true, "kinetic_energy": "C 64%, N 25%", "motion": "shifts C₆H₄N₂ groups"}, {"frequency_cm-1": 55, "symmetry": "B1g", "relative_intensity": null, "raman_active": true, "kinetic_energy": "C 65%, N 16%", "motion": "turns C₆H₄N₂ groups"}, {"frequency_cm-1": 62, "symmetry": "Au", "relative_intensity": null, "raman_active": false, "kinetic_energy": "C 73%", "motion": "turns C₆H₄N₂ groups"}, {"frequency_cm-1": 62, "symmetry": "B2u (∥ b)", "relative_intensity": 3, "raman_active": false, "kinetic_energy": "C 70%", "motion": "turns C₆H₄N₂ groups"}, {"frequency_cm-1": 70, "symmetry": "B1u (∥ c)", "relative_intensity": 0, "raman_active": false, "kinetic_energy": "Cl 46%, Ni 38%"}, {"frequency_cm-1": 76, "symmetry": "Ag", "relative_intensity": null, "raman_active": true, "kinetic_energy": "C 27%, Ni 26%, Cl 25%"}, {"frequency_cm-1": 81, "symmetry": "B3g", "relative_intensity": null, "raman_active": true, "kinetic_energy": "Ni 30%, C 30%, Cl 21%"}, {"frequency_cm-1": 81, "symmetry": "B1g", "relative_intensity": null, "raman_active": true, "kinetic_energy": "Ni 36%, C 24%, Cl 23%"}, {"frequency_cm-1": 94, "symmetry": "B2g", "relative_intensity": null, "raman_active": true, "kinetic_energy": "N 33%, Cl 26%, Ni 24%"}, {"frequency_cm-1": 96, "symmetry": "Ag", "relative_intensity": null, "raman_active": true, "kinetic_energy": "C 39%, N 36%", "motion": "shifts C₆H₄N₂ groups"}, {"frequency_cm-1": 100, "symmetry": "B2g", "relative_intensity": null, "raman_active": true, "kinetic_energy": "C 40%, N 20%, Ni 20%", "motion": "shifts C₆H₄N₂ groups"}, {"frequency_cm-1": 104, "symmetry": "B3u (∥ a)", "relative_intensity": 8, "raman_active": false, "kinetic_energy": "N 40%, Cl 36%, C 17%"}, {"frequency_cm-1": 110, "symmetry": "B1u (∥ c)", "relative_intensity": 0, "raman_active": false, "kinetic_energy": "N 44%, Cl 30%, C 22%"}, {"frequency_cm-1": 128, "symmetry": "Ag", "relative_intensity": null, "raman_active": true, "kinetic_energy": "Cl 62%, Ni 20%"}, {"frequency_cm-1": 129, "symmetry": "B2g", "relative_intensity": null, "raman_active": true, "kinetic_energy": "Cl 57%, Ni 26%"}, {"frequency_cm-1": 135, "symmetry": "Au", "relative_intensity": null, "raman_active": false, "kinetic_energy": "C 54%, N 23%", "motion": "bends C₆H₄N₂ groups"}, {"frequency_cm-1": 135, "symmetry": "B2u (∥ b)", "relative_intensity": 6, "raman_active": false, "kinetic_energy": "C 56%, N 26%", "motion": "bends C₆H₄N₂ groups"}, {"frequency_cm-1": 140, "symmetry": "B1g", "relative_intensity": null, "raman_active": true, "kinetic_energy": "C 56%, N 25%", "motion": "bends C₆H₄N₂ groups"}, {"frequency_cm-1": 146, "symmetry": "B3g", "relative_intensity": null, "raman_active": true, "kinetic_energy": "C 55%, N 22%", "motion": "bends C₆H₄N₂ groups"}, {"frequency_cm-1": 157, "symmetry": "Ag", "relative_intensity": null, "raman_active": true, "kinetic_energy": "Cl 40%, C 26%, N 25%"}, {"frequency_cm-1": 157, "symmetry": "B2g", "relative_intensity": null, "raman_active": true, "kinetic_energy": "Cl 37%, C 29%, N 22%"}, {"frequency_cm-1": 159, "symmetry": "B1u (∥ c)", "relative_intensity": 3, "raman_active": false, "kinetic_energy": "Cl 67%"}, {"frequency_cm-1": 160, "symmetry": "B3u (∥ a)", "relative_intensity": 5, "raman_active": false, "kinetic_energy": "Cl 65%"}, {"frequency_cm-1": 162, "symmetry": "B3g", "relative_intensity": null, "raman_active": true, "kinetic_energy": "Cl 54%, C 21%"}, {"frequency_cm-1": 163, "symmetry": "B1g", "relative_intensity": null, "raman_active": true, "kinetic_energy": "Cl 56%, C 21%"}, {"frequency_cm-1": 170, "symmetry": "B2u (∥ b)", "relative_intensity": 2, "raman_active": false, "kinetic_energy": "Cl 61%, C 23%"}, {"frequency_cm-1": 170, "symmetry": "Au", "relative_intensity": null, "raman_active": false, "kinetic_energy": "C 49%, N 24%"}, {"frequency_cm-1": 175, "symmetry": "Au", "relative_intensity": null, "raman_active": false, "kinetic_energy": "Cl 76%"}, {"frequency_cm-1": 176, "symmetry": "B2u (∥ b)", "relative_intensity": 4, "raman_active": false, "kinetic_energy": "Cl 35%, C 30%, N 16%"}, {"frequency_cm-1": 186, "symmetry": "B3u (∥ a)", "relative_intensity": 11, "raman_active": false, "kinetic_energy": "Cl 57%, C 33%"}, {"frequency_cm-1": 186, "symmetry": "B1g", "relative_intensity": null, "raman_active": true, "kinetic_energy": "Cl 50%, C 25%"}, {"frequency_cm-1": 188, "symmetry": "B1u (∥ c)", "relative_intensity": 5, "raman_active": false, "kinetic_energy": "Cl 52%, C 36%"}, {"frequency_cm-1": 188, "symmetry": "B3g", "relative_intensity": null, "raman_active": true, "kinetic_energy": "Cl 52%, C 25%"}, {"frequency_cm-1": 217, "symmetry": "B1u (∥ c)", "relative_intensity": 2, "raman_active": false, "kinetic_energy": "C 45%, N 24%, Cl 22%"}, {"frequency_cm-1": 218, "symmetry": "Ag", "relative_intensity": null, "raman_active": true, "kinetic_energy": "Cl 79%"}, {"frequency_cm-1": 218, "symmetry": "B2g", "relative_intensity": null, "raman_active": true, "kinetic_energy": "Cl 85%"}, {"frequency_cm-1": 221, "symmetry": "B3u (∥ a)", "relative_intensity": 0, "raman_active": false, "kinetic_energy": "C 40%, Cl 26%, N 22%"}, {"frequency_cm-1": 225, "symmetry": "B2g", "relative_intensity": null, "raman_active": true, "kinetic_energy": "C 35%, Cl 34%, N 22%"}, {"frequency_cm-1": 228, "symmetry": "Ag", "relative_intensity": null, "raman_active": true, "kinetic_energy": "Cl 37%, C 27%, Ni 17%"}, {"frequency_cm-1": 231, "symmetry": "B2g", "relative_intensity": null, "raman_active": true, "kinetic_energy": "Ni 46%, Cl 25%, C 22%"}, {"frequency_cm-1": 235, "symmetry": "B2u (∥ b)", "relative_intensity": 100, "raman_active": false, "kinetic_energy": "Cl 53%, Ni 46%"}, {"frequency_cm-1": 235, "symmetry": "Au", "relative_intensity": null, "raman_active": false, "kinetic_energy": "Cl 53%, Ni 47%"}, {"frequency_cm-1": 238, "symmetry": "B3g", "relative_intensity": null, "raman_active": true, "kinetic_energy": "Cl 59%, Ni 41%"}, {"frequency_cm-1": 239, "symmetry": "B1g", "relative_intensity": null, "raman_active": true, "kinetic_energy": "Cl 60%, Ni 40%"}, {"frequency_cm-1": 240, "symmetry": "Ag", "relative_intensity": null, "raman_active": true, "kinetic_energy": "C 36%, Ni 34%"}, {"frequency_cm-1": 242, "symmetry": "B1u (∥ c)", "relative_intensity": 38, "raman_active": false, "kinetic_energy": "Ni 58%, Cl 26%"}, {"frequency_cm-1": 251, "symmetry": "B3u (∥ a)", "relative_intensity": 0, "raman_active": false, "kinetic_energy": "Ni 51%, Cl 26%, C 18%"}, {"frequency_cm-1": 252, "symmetry": "Ag", "relative_intensity": null, "raman_active": true, "kinetic_energy": "Cl 70%, Ni 20%"}, {"frequency_cm-1": 254, "symmetry": "B1u (∥ c)", "relative_intensity": 16, "raman_active": false, "kinetic_energy": "Cl 80%"}, {"frequency_cm-1": 254, "symmetry": "B2g", "relative_intensity": null, "raman_active": true, "kinetic_energy": "Cl 59%, Ni 29%"}, {"frequency_cm-1": 259, "symmetry": "B3u (∥ a)", "relative_intensity": 0, "raman_active": false, "kinetic_energy": "Cl 74%, Ni 15%"}, {"frequency_cm-1": 280, "symmetry": "Ag", "relative_intensity": null, "raman_active": true, "kinetic_energy": "Cl 54%, Ni 41%"}, {"frequency_cm-1": 282, "symmetry": "B3u (∥ a)", "relative_intensity": 28, "raman_active": false, "kinetic_energy": "Ni 50%, Cl 44%"}, {"frequency_cm-1": 283, "symmetry": "B2g", "relative_intensity": null, "raman_active": true, "kinetic_energy": "Cl 53%, Ni 39%"}, {"frequency_cm-1": 290, "symmetry": "B1u (∥ c)", "relative_intensity": 1, "raman_active": false, "kinetic_energy": "Ni 47%, Cl 43%"}, {"frequency_cm-1": 369, "symmetry": "B3g", "relative_intensity": null, "raman_active": true, "kinetic_energy": "C 73%, H 21%", "motion": "bends C₆H₄N₂ groups"}, {"frequency_cm-1": 370, "symmetry": "B1g", "relative_intensity": null, "raman_active": true, "kinetic_energy": "C 73%, H 21%", "motion": "bends C₆H₄N₂ groups"}, {"frequency_cm-1": 370, "symmetry": "Au", "relative_intensity": null, "raman_active": false, "kinetic_energy": "C 73%, H 20%", "motion": "bends C₆H₄N₂ groups"}, {"frequency_cm-1": 371, "symmetry": "B2u (∥ b)", "relative_intensity": 0, "raman_active": false, "kinetic_energy": "C 73%, H 20%", "motion": "bends C₆H₄N₂ groups"}, {"frequency_cm-1": 426, "symmetry": "Au", "relative_intensity": null, "raman_active": false, "kinetic_energy": "C 50%, N 31%, H 18%", "motion": "bends C₆H₄N₂ groups"}, {"frequency_cm-1": 426, "symmetry": "B2u (∥ b)", "relative_intensity": 12, "raman_active": false, "kinetic_energy": "C 50%, N 31%, H 19%", "motion": "bends C₆H₄N₂ groups"}, {"frequency_cm-1": 427, "symmetry": "B3g", "relative_intensity": null, "raman_active": true, "kinetic_energy": "C 50%, N 31%, H 18%", "motion": "bends C₆H₄N₂ groups"}, {"frequency_cm-1": 427, "symmetry": "B1g", "relative_intensity": null, "raman_active": true, "kinetic_energy": "C 50%, N 31%, H 18%", "motion": "bends C₆H₄N₂ groups"}, {"frequency_cm-1": 479, "symmetry": "Ag", "relative_intensity": null, "raman_active": true, "kinetic_energy": "C 59%, N 37%", "motion": "bends C₆H₄N₂ groups"}, {"frequency_cm-1": 479, "symmetry": "B2g", "relative_intensity": null, "raman_active": true, "kinetic_energy": "C 59%, N 37%", "motion": "bends C₆H₄N₂ groups"}, {"frequency_cm-1": 480, "symmetry": "B1u (∥ c)", "relative_intensity": 1, "raman_active": false, "kinetic_energy": "C 60%, N 37%", "motion": "bends C₆H₄N₂ groups"}, {"frequency_cm-1": 480, "symmetry": "B3u (∥ a)", "relative_intensity": 0, "raman_active": false, "kinetic_energy": "C 60%, N 37%", "motion": "bends C₆H₄N₂ groups"}, {"frequency_cm-1": 572, "symmetry": "B1u (∥ c)", "relative_intensity": 0, "raman_active": false, "kinetic_energy": "C 89%", "motion": "bends C₆H₄N₂ groups"}, {"frequency_cm-1": 572, "symmetry": "B3u (∥ a)", "relative_intensity": 0, "raman_active": false, "kinetic_energy": "C 89%", "motion": "bends C₆H₄N₂ groups"}, {"frequency_cm-1": 574, "symmetry": "B2g", "relative_intensity": null, "raman_active": true, "kinetic_energy": "C 89%", "motion": "bends C₆H₄N₂ groups"}, {"frequency_cm-1": 574, "symmetry": "Ag", "relative_intensity": null, "raman_active": true, "kinetic_energy": "C 89%", "motion": "bends C₆H₄N₂ groups"}, {"frequency_cm-1": 578, "symmetry": "Au", "relative_intensity": null, "raman_active": false, "kinetic_energy": "C 76%", "motion": "bends C₆H₄N₂ groups"}, {"frequency_cm-1": 578, "symmetry": "B2u (∥ b)", "relative_intensity": 6, "raman_active": false, "kinetic_energy": "C 76%", "motion": "bends C₆H₄N₂ groups"}, {"frequency_cm-1": 579, "symmetry": "B3g", "relative_intensity": null, "raman_active": true, "kinetic_energy": "C 76%", "motion": "bends C₆H₄N₂ groups"}, {"frequency_cm-1": 579, "symmetry": "B1g", "relative_intensity": null, "raman_active": true, "kinetic_energy": "C 76%", "motion": "bends C₆H₄N₂ groups"}, {"frequency_cm-1": 666, "symmetry": "B2g", "relative_intensity": null, "raman_active": true, "kinetic_energy": "C 69%, N 25%", "motion": "bends C₆H₄N₂ groups"}, {"frequency_cm-1": 667, "symmetry": "B1u (∥ c)", "relative_intensity": 1, "raman_active": false, "kinetic_energy": "C 69%, N 25%", "motion": "bends C₆H₄N₂ groups"}, {"frequency_cm-1": 668, "symmetry": "Ag", "relative_intensity": null, "raman_active": true, "kinetic_energy": "C 69%, N 26%", "motion": "bends C₆H₄N₂ groups"}, {"frequency_cm-1": 668, "symmetry": "B3u (∥ a)", "relative_intensity": 2, "raman_active": false, "kinetic_energy": "C 69%, N 26%", "motion": "bends C₆H₄N₂ groups"}, {"frequency_cm-1": 706, "symmetry": "B3g", "relative_intensity": null, "raman_active": true, "kinetic_energy": "H 45%, C 38%, N 17%", "motion": "bends C₆H₄N₂ groups"}, {"frequency_cm-1": 706, "symmetry": "B2u (∥ b)", "relative_intensity": 51, "raman_active": false, "kinetic_energy": "H 45%, C 38%, N 18%", "motion": "bends C₆H₄N₂ groups"}, {"frequency_cm-1": 707, "symmetry": "Au", "relative_intensity": null, "raman_active": false, "kinetic_energy": "H 44%, C 38%, N 17%", "motion": "bends C₆H₄N₂ groups"}, {"frequency_cm-1": 707, "symmetry": "B1g", "relative_intensity": null, "raman_active": true, "kinetic_energy": "H 44%, C 38%, N 18%", "motion": "bends C₆H₄N₂ groups"}, {"frequency_cm-1": 811, "symmetry": "B1u (∥ c)", "relative_intensity": 0, "raman_active": false, "kinetic_energy": "C 62%, N 31%", "motion": "stretches C–C symmetrically"}, {"frequency_cm-1": 811, "symmetry": "Ag", "relative_intensity": null, "raman_active": true, "kinetic_energy": "C 63%, N 31%", "motion": "stretches C–C symmetrically"}, {"frequency_cm-1": 812, "symmetry": "B2g", "relative_intensity": null, "raman_active": true, "kinetic_energy": "C 62%, N 31%", "motion": "stretches C–C symmetrically"}, {"frequency_cm-1": 813, "symmetry": "B3u (∥ a)", "relative_intensity": 3, "raman_active": false, "kinetic_energy": "C 63%, N 31%", "motion": "stretches C–C symmetrically"}, {"frequency_cm-1": 821, "symmetry": "B3g", "relative_intensity": null, "raman_active": true, "kinetic_energy": "H 61%, C 34%", "motion": "bends C₆H₄N₂ groups"}, {"frequency_cm-1": 821, "symmetry": "B2u (∥ b)", "relative_intensity": 32, "raman_active": false, "kinetic_energy": "H 62%, C 33%", "motion": "bends C₆H₄N₂ groups"}, {"frequency_cm-1": 821, "symmetry": "Au", "relative_intensity": null, "raman_active": false, "kinetic_energy": "H 62%, C 33%", "motion": "bends C₆H₄N₂ groups"}, {"frequency_cm-1": 822, "symmetry": "B1g", "relative_intensity": null, "raman_active": true, "kinetic_energy": "H 62%, C 33%", "motion": "bends C₆H₄N₂ groups"}, {"frequency_cm-1": 938, "symmetry": "B2u (∥ b)", "relative_intensity": 6, "raman_active": false, "kinetic_energy": "H 67%, C 32%", "motion": "bends C₆H₄N₂ groups"}, {"frequency_cm-1": 938, "symmetry": "B1g", "relative_intensity": null, "raman_active": true, "kinetic_energy": "H 67%, C 32%", "motion": "bends C₆H₄N₂ groups"}, {"frequency_cm-1": 939, "symmetry": "Au", "relative_intensity": null, "raman_active": false, "kinetic_energy": "H 67%, C 32%", "motion": "bends C₆H₄N₂ groups"}, {"frequency_cm-1": 939, "symmetry": "B3g", "relative_intensity": null, "raman_active": true, "kinetic_energy": "H 67%, C 32%", "motion": "bends C₆H₄N₂ groups"}, {"frequency_cm-1": 976, "symmetry": "Au", "relative_intensity": null, "raman_active": false, "kinetic_energy": "H 70%, C 30%", "motion": "bends C₆H₄N₂ groups"}, {"frequency_cm-1": 976, "symmetry": "B1g", "relative_intensity": null, "raman_active": true, "kinetic_energy": "H 70%, C 30%", "motion": "bends C₆H₄N₂ groups"}, {"frequency_cm-1": 978, "symmetry": "B2u (∥ b)", "relative_intensity": 0, "raman_active": false, "kinetic_energy": "H 70%, C 30%", "motion": "bends C₆H₄N₂ groups"}, {"frequency_cm-1": 978, "symmetry": "B3g", "relative_intensity": null, "raman_active": true, "kinetic_energy": "H 70%, C 30%", "motion": "bends C₆H₄N₂ groups"}, {"frequency_cm-1": 1016, "symmetry": "B3g", "relative_intensity": null, "raman_active": true, "kinetic_energy": "H 71%, C 29%", "motion": "bends C₆H₄N₂ groups"}, {"frequency_cm-1": 1016, "symmetry": "B2u (∥ b)", "relative_intensity": 0, "raman_active": false, "kinetic_energy": "H 71%, C 29%", "motion": "bends C₆H₄N₂ groups"}, {"frequency_cm-1": 1016, "symmetry": "Au", "relative_intensity": null, "raman_active": false, "kinetic_energy": "H 71%, C 29%", "motion": "bends C₆H₄N₂ groups"}, {"frequency_cm-1": 1017, "symmetry": "B1g", "relative_intensity": null, "raman_active": true, "kinetic_energy": "H 71%, C 29%", "motion": "bends C₆H₄N₂ groups"}, {"frequency_cm-1": 1050, "symmetry": "B3u (∥ a)", "relative_intensity": 0, "raman_active": false, "kinetic_energy": "C 84%", "motion": "bends C₆H₄N₂ groups"}, {"frequency_cm-1": 1050, "symmetry": "Ag", "relative_intensity": null, "raman_active": true, "kinetic_energy": "C 84%", "motion": "bends C₆H₄N₂ groups"}, {"frequency_cm-1": 1050, "symmetry": "B2g", "relative_intensity": null, "raman_active": true, "kinetic_energy": "C 85%", "motion": "bends C₆H₄N₂ groups"}, {"frequency_cm-1": 1052, "symmetry": "B1u (∥ c)", "relative_intensity": 2, "raman_active": false, "kinetic_energy": "C 84%", "motion": "bends C₆H₄N₂ groups"}, {"frequency_cm-1": 1081, "symmetry": "B3u (∥ a)", "relative_intensity": 8, "raman_active": false, "kinetic_energy": "C 41%, H 35%, N 24%"}, {"frequency_cm-1": 1081, "symmetry": "Ag", "relative_intensity": null, "raman_active": true, "kinetic_energy": "C 41%, H 35%, N 24%"}, {"frequency_cm-1": 1083, "symmetry": "B1u (∥ c)", "relative_intensity": 12, "raman_active": false, "kinetic_energy": "C 42%, H 35%, N 23%"}, {"frequency_cm-1": 1083, "symmetry": "B2g", "relative_intensity": null, "raman_active": true, "kinetic_energy": "C 41%, H 35%, N 24%"}, {"frequency_cm-1": 1141, "symmetry": "Ag", "relative_intensity": null, "raman_active": true, "kinetic_energy": "H 66%, C 30%", "motion": "bends C₆H₄N₂ groups"}, {"frequency_cm-1": 1142, "symmetry": "B3u (∥ a)", "relative_intensity": 19, "raman_active": false, "kinetic_energy": "H 66%, C 30%", "motion": "bends C₆H₄N₂ groups"}, {"frequency_cm-1": 1143, "symmetry": "B1u (∥ c)", "relative_intensity": 10, "raman_active": false, "kinetic_energy": "H 65%, C 30%", "motion": "bends C₆H₄N₂ groups"}, {"frequency_cm-1": 1144, "symmetry": "B2g", "relative_intensity": null, "raman_active": true, "kinetic_energy": "H 66%, C 29%", "motion": "bends C₆H₄N₂ groups"}, {"frequency_cm-1": 1220, "symmetry": "B2g", "relative_intensity": null, "raman_active": true, "kinetic_energy": "H 59%, C 33%", "motion": "bends C₆H₄N₂ groups"}, {"frequency_cm-1": 1222, "symmetry": "B3u (∥ a)", "relative_intensity": 0, "raman_active": false, "kinetic_energy": "H 53%, C 38%"}, {"frequency_cm-1": 1223, "symmetry": "B1u (∥ c)", "relative_intensity": 3, "raman_active": false, "kinetic_energy": "H 57%, C 35%", "motion": "bends C₆H₄N₂ groups"}, {"frequency_cm-1": 1225, "symmetry": "Ag", "relative_intensity": null, "raman_active": true, "kinetic_energy": "C 51%, H 37%"}, {"frequency_cm-1": 1233, "symmetry": "B1u (∥ c)", "relative_intensity": 10, "raman_active": false, "kinetic_energy": "C 51%, H 43%"}, {"frequency_cm-1": 1233, "symmetry": "B2g", "relative_intensity": null, "raman_active": true, "kinetic_energy": "C 53%, H 40%"}, {"frequency_cm-1": 1233, "symmetry": "B3u (∥ a)", "relative_intensity": 1, "raman_active": false, "kinetic_energy": "C 48%, H 46%", "motion": "bends C₆H₄N₂ groups"}, {"frequency_cm-1": 1238, "symmetry": "Ag", "relative_intensity": null, "raman_active": true, "kinetic_energy": "H 63%, C 35%", "motion": "bends C₆H₄N₂ groups"}, {"frequency_cm-1": 1314, "symmetry": "B1u (∥ c)", "relative_intensity": 0, "raman_active": false, "kinetic_energy": "C 66%, N 26%"}, {"frequency_cm-1": 1315, "symmetry": "B3u (∥ a)", "relative_intensity": 4, "raman_active": false, "kinetic_energy": "C 67%, N 26%"}, {"frequency_cm-1": 1315, "symmetry": "B2g", "relative_intensity": null, "raman_active": true, "kinetic_energy": "C 67%, N 26%"}, {"frequency_cm-1": 1315, "symmetry": "Ag", "relative_intensity": null, "raman_active": true, "kinetic_energy": "C 67%, N 26%"}, {"frequency_cm-1": 1360, "symmetry": "B3u (∥ a)", "relative_intensity": 0, "raman_active": false, "kinetic_energy": "H 72%, C 27%", "motion": "bends C₆H₄N₂ groups"}, {"frequency_cm-1": 1360, "symmetry": "B2g", "relative_intensity": null, "raman_active": true, "kinetic_energy": "H 72%, C 27%", "motion": "bends C₆H₄N₂ groups"}, {"frequency_cm-1": 1360, "symmetry": "Ag", "relative_intensity": null, "raman_active": true, "kinetic_energy": "H 72%, C 27%", "motion": "bends C₆H₄N₂ groups"}, {"frequency_cm-1": 1361, "symmetry": "B1u (∥ c)", "relative_intensity": 4, "raman_active": false, "kinetic_energy": "H 71%, C 28%", "motion": "bends C₆H₄N₂ groups"}, {"frequency_cm-1": 1441, "symmetry": "Ag", "relative_intensity": null, "raman_active": true, "kinetic_energy": "C 44%, H 34%, N 21%"}, {"frequency_cm-1": 1441, "symmetry": "B1u (∥ c)", "relative_intensity": 11, "raman_active": false, "kinetic_energy": "C 45%, H 34%, N 21%"}, {"frequency_cm-1": 1442, "symmetry": "B3u (∥ a)", "relative_intensity": 47, "raman_active": false, "kinetic_energy": "C 45%, H 34%, N 21%"}, {"frequency_cm-1": 1444, "symmetry": "B2g", "relative_intensity": null, "raman_active": true, "kinetic_energy": "C 44%, H 34%, N 21%"}, {"frequency_cm-1": 1503, "symmetry": "Ag", "relative_intensity": null, "raman_active": true, "kinetic_energy": "C 53%, H 42%"}, {"frequency_cm-1": 1504, "symmetry": "B3u (∥ a)", "relative_intensity": 2, "raman_active": false, "kinetic_energy": "C 53%, H 42%"}, {"frequency_cm-1": 1504, "symmetry": "B1u (∥ c)", "relative_intensity": 42, "raman_active": false, "kinetic_energy": "C 53%, H 42%"}, {"frequency_cm-1": 1505, "symmetry": "B2g", "relative_intensity": null, "raman_active": true, "kinetic_energy": "C 53%, H 43%"}, {"frequency_cm-1": 1597, "symmetry": "B2g", "relative_intensity": null, "raman_active": true, "kinetic_energy": "C 78%", "motion": "stretches C–C"}, {"frequency_cm-1": 1598, "symmetry": "B1u (∥ c)", "relative_intensity": 0, "raman_active": false, "kinetic_energy": "C 78%", "motion": "stretches C–C"}, {"frequency_cm-1": 1598, "symmetry": "B3u (∥ a)", "relative_intensity": 0, "raman_active": false, "kinetic_energy": "C 78%", "motion": "stretches C–C"}, {"frequency_cm-1": 1598, "symmetry": "Ag", "relative_intensity": null, "raman_active": true, "kinetic_energy": "C 78%", "motion": "stretches C–C"}, {"frequency_cm-1": 1629, "symmetry": "B1u (∥ c)", "relative_intensity": 24, "raman_active": false, "kinetic_energy": "C 81%", "motion": "stretches C–C antisymmetrically"}, {"frequency_cm-1": 1629, "symmetry": "Ag", "relative_intensity": null, "raman_active": true, "kinetic_energy": "C 81%", "motion": "stretches C–C antisymmetrically"}, {"frequency_cm-1": 1630, "symmetry": "B3u (∥ a)", "relative_intensity": 12, "raman_active": false, "kinetic_energy": "C 81%", "motion": "stretches C–C antisymmetrically"}, {"frequency_cm-1": 1630, "symmetry": "B2g", "relative_intensity": null, "raman_active": true, "kinetic_energy": "C 82%", "motion": "stretches C–C antisymmetrically"}, {"frequency_cm-1": 2293, "symmetry": "B1u (∥ c)", "relative_intensity": 43, "raman_active": false, "kinetic_energy": "C 63%, N 37%", "motion": "stretches C–N"}, {"frequency_cm-1": 2294, "symmetry": "B3u (∥ a)", "relative_intensity": 0, "raman_active": false, "kinetic_energy": "C 63%, N 37%", "motion": "stretches C–N"}, {"frequency_cm-1": 2295, "symmetry": "Ag", "relative_intensity": null, "raman_active": true, "kinetic_energy": "C 63%, N 37%", "motion": "stretches C–N"}, {"frequency_cm-1": 2296, "symmetry": "B2g", "relative_intensity": null, "raman_active": true, "kinetic_energy": "C 63%, N 37%", "motion": "stretches C–N"}, {"frequency_cm-1": 3174, "symmetry": "B1u (∥ c)", "relative_intensity": 14, "raman_active": false, "kinetic_energy": "H 91%", "motion": "stretches C–H"}, {"frequency_cm-1": 3174, "symmetry": "Ag", "relative_intensity": null, "raman_active": true, "kinetic_energy": "H 91%", "motion": "stretches C–H"}, {"frequency_cm-1": 3174, "symmetry": "B3u (∥ a)", "relative_intensity": 23, "raman_active": false, "kinetic_energy": "H 91%", "motion": "stretches C–H"}, {"frequency_cm-1": 3175, "symmetry": "B2g", "relative_intensity": null, "raman_active": true, "kinetic_energy": "H 92%", "motion": "stretches C–H"}, {"frequency_cm-1": 3192, "symmetry": "B2g", "relative_intensity": null, "raman_active": true, "kinetic_energy": "H 92%", "motion": "stretches C–H"}, {"frequency_cm-1": 3192, "symmetry": "B1u (∥ c)", "relative_intensity": 0, "raman_active": false, "kinetic_energy": "H 92%", "motion": "stretches C–H"}, {"frequency_cm-1": 3193, "symmetry": "B3u (∥ a)", "relative_intensity": 0, "raman_active": false, "kinetic_energy": "H 92%", "motion": "stretches C–H"}, {"frequency_cm-1": 3193, "symmetry": "Ag", "relative_intensity": null, "raman_active": true, "kinetic_energy": "H 92%", "motion": "stretches C–H"}, {"frequency_cm-1": 3195, "symmetry": "Ag", "relative_intensity": null, "raman_active": true, "kinetic_energy": "H 91%", "motion": "stretches C–H"}, {"frequency_cm-1": 3195, "symmetry": "B3u (∥ a)", "relative_intensity": 17, "raman_active": false, "kinetic_energy": "H 91%", "motion": "stretches C–H"}, {"frequency_cm-1": 3195, "symmetry": "B2g", "relative_intensity": null, "raman_active": true, "kinetic_energy": "H 91%", "motion": "stretches C–H"}, {"frequency_cm-1": 3195, "symmetry": "B1u (∥ c)", "relative_intensity": 0, "raman_active": false, "kinetic_energy": "H 91%", "motion": "stretches C–H"}, {"frequency_cm-1": 3218, "symmetry": "Ag", "relative_intensity": null, "raman_active": true, "kinetic_energy": "H 91%", "motion": "stretches C–H"}, {"frequency_cm-1": 3218, "symmetry": "B1u (∥ c)", "relative_intensity": 0, "raman_active": false, "kinetic_energy": "H 91%", "motion": "stretches C–H"}, {"frequency_cm-1": 3218, "symmetry": "B3u (∥ a)", "relative_intensity": 13, "raman_active": false, "kinetic_energy": "H 91%", "motion": "stretches C–H"}, {"frequency_cm-1": 3218, "symmetry": "B2g", "relative_intensity": null, "raman_active": true, "kinetic_energy": "H 91%", "motion": "stretches C–H"}]}, "structure": {"cell": {"a": 15.461, "b": 3.511, "c": 14.072}, "sites": [["Ni", "4c", 0.0092, 0.25, 0.1108], ["C", "4c", 0.0753, 0.25, 0.3078], ["C", "4c", 0.1103, 0.25, 0.4772], ["C", "4c", 0.1371, 0.25, 0.3804], ["C", "4c", 0.183, 0.25, 0.1941], ["C", "4c", 0.225, 0.25, 0.3569], ["C", "4c", 0.2477, 0.25, 0.2618], ["N", "4c", 0.0899, 0.25, 0.5563], ["N", "4c", 0.0986, 0.25, 0.2165], ["H", "4c", 0.0067, 0.25, 0.3237], ["H", "4c", 0.1982, 0.25, 0.119], ["H", "4c", 0.2743, 0.25, 0.4117], ["H", "4c", 0.3147, 0.25, 0.24], ["Cl", "4c", 0.07, 0.25, 0.8188], ["Cl", "4c", 0.4127, 0.25, 0.5261]], "relaxed_in": "r²SCAN+rVV10", "starting_structure": "a measured one from the Crystallography Open Database"}, "ground_state": {"method": "r²SCAN+rVV10", "program": "dft", "energy_above_hull_meV_per_atom": 256, "magnetic_order": "antiferromagnetic", "kind_of_order_is_decided_in_this_method": false}, "notes_on_the_results": {"notes": ["The Born charges, as means over directions and each element's atoms, are 1.69 for Ni, 0.09 for C, −0.51 for N, 0.18 for H and −0.97 for Cl. A line's dipole needn't follow from the mean Born charges, since their principal values run from 1.09 to 2.19 for Ni, from −0.65 to 0.63 for C and from −1.34 to −0.58 for Cl.", "The lowest vibration at Γ, at 20i cm⁻¹, is too near zero to tell whether the crystal would distort.", "The remaining notes are on the crystal's structure and ground state.", "Another structure of this formula, in space group Amm2, lies 7 meV per atom below the crystal.", "The magnetic order is undecided, since the lowest states are too close to rank with confidence."]}, "run_times": {"this_property": ["r²SCAN+rVV10 finite-difference Γ-point phonons with their ground state (60 atoms, 24 k-points, spin-polarised): 86 min on 16 vCPUs (Intel Xeon).", "r²SCAN+rVV10 single point with Berry-phase polarisation, 61 runs (60 atoms, 32 k-points, spin-polarised): 29 s to 3.0 min each on 16 vCPUs (Intel Xeon), summing to 72 min.", "HSE06 single point (60 atoms, 6 k-points, spin-polarised): 1.9 min on 16 vCPUs (Intel Xeon).", "HSE06 DFPT permittivity and Born charges with their ground state (60 atoms, 6 k-points, further k-points of its own for the field's response, spin-polarised): 22 min on 32 vCPUs (Intel Xeon).", "Together these used 54 vCPU-hours."]}}